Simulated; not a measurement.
{"what": "The least recoil energy that knocks N off a surface, as in sputtering and in the ion step of plasma atomic layer etching", "surface": "bare β-Si₃N₄(10-10)", "kick": "It's given to the N atom, along the outward normal.", "series": "Other records change the material, its ending, the modifier, its coverage, the kicked atoms or the angle.", "method": "Born–Oppenheimer molecular dynamics in plane-wave PAW DFT, with r²SCAN in VASP, a cutoff of 400 eV and no dipole correction. It has Γ alone, Gaussian smearing of 0.08 eV, whose free energy it follows, and the PAW files H, N and Si.", "search": "The kicked atoms are given one common velocity, and the rest start still, at 0 K. Velocity Verlet moves them on VASP's forces, with no thermostat and a time step that keeps each move under about 0.1 Å. As bonds stretch, the electrons are solved again from spin-polarised starts, and a lower state is taken. A trial near the threshold then goes back to about where that state became the lower. The energy that it still gains is added to the outward motion of the kicked atoms and their ligands. A trial ends once the leading atom has turned back, or has come clear, with whatever it carries, by 2.5 Å more than the covalent radii's sum and at least 4 Å, or by 0.8 Å less once it's over the whole slab and pulled by under 0.2 eV/Å. One that does neither in 1.6 ps or 700 steps, or that nears the slab's next image, counts as not leaving. One that is clear counts as leaving if it has energy to spare. That is its kinetic energy along the normal, less the binding that remains and the numerical drift of the total energy, of which a hot molecule, or one with atoms that weren't kicked, is charged only its rise's share. The binding comes from the slab and the fragment calculated apart, each neutral and as it stands. Kicks are tried until one that takes it off and one that doesn't lie within 6%. That assumes that a stronger kick never does less, which can fail where the atom runs into others or can take them with it. Where that seemed likely, a weaker kick was tried too.", "limits": "This is one site and one direction, and counts only the first flight. What leaves is taken to be neutral, and the electrons stay in their lowest state that was found. Their total spin is free to change, which a real flight may be too quick for, and would then cost more. There are no vibrations, which would spread the threshold, and no spin–orbit coupling, which would lower it for a heavy open-shell atom. It isn't the ion energy at which sputtering begins, since an ion passes on only part of its energy, and that has to be turned outwards.", "check_against_measurements": "Three thresholds in r²SCAN were checked against electron-beam damage. A threshold's largest part is the energy to free an atom, which was checked by 24 elements' cohesive energies, without zero-point or spin–orbit terms. In r²SCAN those are a mean of 0.36 eV (6%) off, and the differences between elements 0.51 eV (25%), of which 94% have the right sign. The three thresholds meet the marks that were set beforehand, and those differences miss theirs, of 20%. Neither check has a surface of this sort, so it's unchecked.", "slab": "H₁₂N₄₈Si₃₆, over 132 Å². The slab was cut from the bulk crystal, with six planes of Si. Its lowest layers are held at the bulk's places, and their cut bonds are capped with H. Its top was annealed with the learned potential PET-MAD-S 1.6, and r²SCAN+rVV10 then chose among several forms. This is the cleaved face, on which half of the threefold Si atoms have sunk towards a fourth N. It has states in the gap. Its lattice is r²SCAN+rVV10's, from our DFT code. Its free atoms were relaxed in r²SCAN in VASP, to a largest force of 0.03 eV/Å.", "threshold_in_r²SCAN": {"eV": 9.72, "between_eV": [9.67, 10.2], "found": "where the spare energy vanishes, by interpolation", "the_N_leaves_just_above_it_as": "N", "ratio_to_the_frozen_removal_energy": 1.23}, "the_kicked_atoms": {"about": "In r²SCAN, before the kick. Bonds are judged by distance, up to 1.25 times the covalent radii's sum, but none is counted between a compound's cations, and only one for an H on a non-metal. Bader's charges scatter by about 0.1 e between like atoms.", "kicked_mass_Da": 14.0, "depth_of_the_N_under_the_highest_atom_Å": 0.0, "bonds_to_the_rest_Å": {"N–Si": [1.61, 1.62]}, "Bader_charges_e": {"the_kicked_N": -2.16, "mean_of_the_atoms_that_hold_it": {"Si": 3.04}}, "the_slab's_gap_on_these_k_points_eV": 1.9}, "frozen_removal_energy": {"about": "The energy to take the kicked atoms far away with every atom frozen, theirs and the slab's, as single points on the r²SCAN structure. The slab and the free atoms are each neutral, and each the lowest that a few starting spins led to. The other methods start from r²SCAN's electronic states, and only rVV10 has long-range dispersion. Nothing relaxes, so it's more than a desorption energy.", "eV": {"r²SCAN": 7.93, "r²SCAN+rVV10": 8.01, "PBEsol": 8.28, "RPBE": 7.47, "HSE06": 7.94}, "the_methods": "agree that it costs energy", "spread_eV": 0.81, "spread_%_of_r²SCAN's": 10.2, "moments_in_r²SCAN_μB": {"free N": 3, "the slab that is left": 1.0}}, "trials_in_r²SCAN": [{"kick_eV": 9.67, "outcome": "N comes clear, but would fall back", "after_fs": 108, "steps_calculated": 62, "highest_rise_Å": 3.79, "kinetic_energy_along_the_normal_eV": 0.08, "binding_that_remains_eV": 0.09, "spare_eV": -0.08, "gained_by_changes_of_spin_state_eV": 0.03, "drift_of_the_total_energy_%_of_the_kick": 0.7}, {"kick_eV": 10.2, "outcome": "N leaves", "after_fs": 63, "steps_calculated": 49, "highest_rise_Å": 3.6, "kinetic_energy_along_the_normal_eV": 0.98, "binding_that_remains_eV": 0.11, "spare_eV": 0.81, "gained_by_changes_of_spin_state_eV": 0.05, "drift_of_the_total_energy_%_of_the_kick": 0.6}, {"kick_eV": 11.4, "outcome": "N leaves", "after_fs": 47, "steps_calculated": 45, "highest_rise_Å": 3.53, "kinetic_energy_along_the_normal_eV": 2.54, "binding_that_remains_eV": 0.1, "spare_eV": 2.39, "gained_by_changes_of_spin_state_eV": 0.09, "drift_of_the_total_energy_%_of_the_kick": 0.5}], "the_slowest_flight_that_left": {"about": "In r²SCAN, after the kick of 10.2 eV. The rise, the kinetic energy and the pull are along the normal, for the centre of mass of the kicked atoms with any ligands that hung on them, less any that have broken away. Their moment is that within the PAW spheres, which hold only part of it.", "columns": ["fs", "rise_Å", "kinetic_energy_eV", "the_cell's_potential_energy_eV", "pull_back_eV_per_Å", "moment_μB"], "rows": [[4.73, 0.53, 7.79, 2.36, 7.41, 0.0], [10.7, 1.06, 4.18, 5.54, 2.94, 1.12], [17.01, 1.5, 3.02, 6.36, 2.24, 1.39], [25.98, 2.03, 2.09, 7.26, 1.37, 1.61], [36.37, 2.54, 1.52, 7.81, 0.88, 1.73], [48.01, 3.04, 1.18, 7.8, 0.51, 1.82], [60.62, 3.52, 1.0, 8.25, 0.26, 1.87]], "hardest_pull_eV_per_Å": 7.93, "at_a_rise_of_Å": 0.8, "as_N_comes_clear": {"angle_from_the_normal_deg": 27, "kinetic_energy_of_its_sideways_motion_eV": 0.25, "kinetic_energy_of_the_slab_eV": 0.68, "largest_move_of_an_atom_of_the_slab_Å": 0.62}}, "least_energy_of_a_particle_that_could_give_the_kick": {"about": "By the kinematics of one elastic head-on collision, from the r²SCAN threshold. They hold only for one direct hit from behind the atom, as by an electron that has crossed a thin foil, and aren't thresholds for a plasma's ions.", "an_ion_eV": {"He": 14.1, "Ne": 10.0, "Ar": 12.6, "Kr": 19.8, "Xe": 27.9}, "an_electron_keV": 58.7}, "tests_of_the_method": {"The frozen removal energy in r²SCAN on a shifted 2×2 mesh": {"eV": 7.93, "difference_eV": 0.0, "difference_%": 0.0}}, "structure": {"about": "In Å, with atoms counted from 0.", "cell": [[11.558, 0.0, 0.0], [-1.572, 11.451, 0.0], [0.0, 0.0, 20.4]], "symbols": ["Si", "Si", "Si", "Si", "Si", "Si", "N", "N", "N", "N", "N", "N", "N", "N", "N", "N", "N", "N", "N", "N", "N", "N", "N", "N", "Si", "Si", "Si", "Si", "Si", "Si", "Si", "Si", "Si", "Si", "Si", "Si", "N", "N", "N", "N", "N", "N", "N", "N", "N", "N", "N", "N", "Si", "Si", "Si", "Si", "Si", "Si", "Si", "Si", "Si", "Si", "Si", "Si", "N", "N", "N", "N", "N", "N", "N", "N", "N", "N", "N", "N", "N", "N", "N", "N", "N", "N", "Si", "Si", "Si", "Si", "Si", "Si", "H", "H", "H", "H", "H", "H", "H", "H", "H", "H", "H", "H"], "positions": [[8.683, 2.225, 3.477], [10.872, 0.317, 3.477], [6.495, 4.134, 3.477], [-0.071, 9.859, 3.477], [2.118, 7.951, 3.477], [4.306, 6.042, 3.477], [5.232, 0.477, 3.956], [5.848, 10.02, 3.956], [3.044, 2.386, 3.956], [8.037, 8.111, 3.956], [10.225, 6.203, 3.956], [0.855, 4.294, 3.956], [7.058, 2.571, 3.975], [9.247, 0.663, 3.975], [4.87, 4.48, 3.975], [9.863, 10.205, 3.975], [0.493, 8.297, 3.975], [2.681, 6.388, 3.975], [3.159, 9.145, 4.179], [5.348, 7.237, 4.179], [0.971, 11.054, 4.179], [7.536, 5.328, 4.179], [9.725, 3.42, 4.179], [0.355, 1.511, 4.179], [2.614, 10.729, 4.629], [4.802, 8.82, 4.629], [1.998, 1.186, 4.629], [6.991, 6.912, 4.629], [9.18, 5.004, 4.629], [-0.19, 3.095, 4.629], [6.138, 1.516, 4.997], [6.754, 11.059, 4.997], [3.95, 3.425, 4.997], [8.943, 9.15, 4.997], [-0.427, 7.242, 4.997], [1.761, 5.333, 4.997], [7.274, 0.606, 5.906], [7.871, 10.152, 5.908], [5.067, 2.518, 5.908], [10.079, 8.24, 5.906], [0.69, 6.335, 5.908], [2.898, 4.423, 5.906], [2.765, 10.876, 6.365], [4.775, 8.768, 6.477], [1.971, 1.134, 6.477], [7.142, 7.059, 6.365], [9.152, 4.951, 6.477], [-0.04, 3.242, 6.365], [4.003, 10.173, 7.406], [6.273, 8.195, 7.405], [3.468, 0.561, 7.405], [8.38, 6.356, 7.406], [10.65, 4.378, 7.405], [1.198, 2.539, 7.406], [7.385, 0.757, 7.652], [8.022, 10.279, 7.654], [5.218, 2.645, 7.654], [10.19, 8.391, 7.652], [0.841, 6.462, 7.654], [3.009, 4.574, 7.652], [6.977, 2.475, 7.877], [9.103, 0.493, 8.011], [4.726, 4.31, 8.011], [9.781, 10.109, 7.877], [0.349, 8.127, 8.011], [2.6, 6.292, 7.877], [3.025, 9.003, 8.37], [5.243, 7.069, 8.367], [0.866, 10.886, 8.367], [7.402, 5.186, 8.37], [9.62, 3.252, 8.367], [0.22, 1.369, 8.37], [4.875, 11.108, 8.384], [7.077, 9.187, 8.387], [4.272, 1.552, 8.387], [9.252, 7.291, 8.384], [-0.105, 5.369, 8.387], [2.071, 3.474, 8.384], [1.408, 9.329, 8.309], [3.708, 7.549, 7.836], [-0.669, 11.366, 7.836], [5.785, 5.512, 8.309], [8.084, 3.732, 7.836], [10.162, 1.695, 8.309], [4.838, 0.961, 3.159], [5.454, 10.504, 3.159], [2.649, 2.87, 3.159], [7.642, 8.595, 3.159], [9.831, 6.686, 3.159], [0.461, 4.778, 3.159], [8.768, 2.326, 2.0], [10.956, 0.417, 2.0], [6.58, 4.234, 2.0], [0.014, 9.96, 2.0], [2.203, 8.051, 2.0], [4.391, 6.142, 2.0]], "held_atoms": [0, 1, 2, 3, 4, 5, 6, 7, 8, 9, 10, 11, 12, 13, 14, 15, 16, 17, 18, 19, 20, 21, 22, 23, 24, 25, 26, 27, 28, 29, 30, 31, 32, 33, 34, 35, 84, 85, 86, 87, 88, 89, 90, 91, 92, 93, 94, 95], "kicked_atoms": [72], "direction_of_the_kick": [0, 0, 1], "moves_of_over_0.2_Å_by_the_end_of_the_trial_at_10.2_eV": {"Si 54": [-0.18, -0.14, 0.57], "N 60": [-0.04, -0.08, 0.19], "N 61": [-0.09, -0.06, 0.22], "N 66": [0.12, 0.12, 0.15], "N 72": [0.38, 0.62, 3.6], "N 73": [-0.33, 0.23, -0.08], "N 74": [0.35, -0.33, -0.06]}}, "run_times": ["r²SCAN relaxation in VASP (96 atoms): 489 s on 16 vCPUs (AMD EPYC).", "single point in VASP (r²SCAN), 7 runs (95 to 96 atoms): 79 to 454 s each on 16 vCPUs (AMD EPYC, Intel Xeon).", "single points of a free atom or molecule in VASP, in several spin states (r²SCAN) (1 atoms): 18 s on 16 vCPUs (AMD EPYC).", "a leg of a r²SCAN trajectory in VASP, 5 runs (96 atoms): 2,152 to 4,571 s each on 16 vCPUs (AMD EPYC).", "single points in VASP (r²SCAN, r²SCAN+rVV10, PBEsol, RPBE), 2 runs (95 to 96 atoms): 97 to 206 s each on 16 vCPUs (AMD EPYC, Intel Xeon).", "single points of a free atom or molecule in VASP, in several spin states (r²SCAN, r²SCAN+rVV10, PBEsol, RPBE) (1 atoms): 28 s on 16 vCPUs (AMD EPYC).", "r²SCAN single point in VASP, with Bader's charges by critic2 (96 atoms): 90 s on 16 vCPUs (AMD EPYC).", "single points in VASP (r²SCAN, HSE06), 2 runs (95 to 96 atoms): 247 to 782 s each on 16 vCPUs (AMD EPYC).", "single points of a free atom or molecule in VASP, in several spin states (r²SCAN, HSE06) (1 atoms): 52 s on 16 vCPUs (AMD EPYC)."]}